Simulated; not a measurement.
{"formula": "EuCr2B6", "space_group": "Immm", "property": "plasma frequency and Fermi velocity", "method": {"name": "r²SCAN", "program": "The DFT code and BoltzTraP2 26.3.1", "known_error": "In our tests on 28 metals, its plasma frequencies missed the measured ones by 13% in the median and were mostly too high, most of all in the magnets Fe and FeSn, at 1.7 and 2.6 times the measured."}, "notes": ["BoltzTraP2 interpolated the bands from 550 irreducible k-points. The sums over the Fermi surface are at 300 K, without spin–orbit coupling. The plasma frequency is Drude's, unscreened. All electrons are taken to have one mean free path λ, which isn't calculated. Correlations that make electrons heavier are left out.", "These are the figures of the magnetic order that is given, and can change much with that order.", "The remaining notes are on the crystal's structure and ground state.", "r²SCAN puts Eu's filled 4f levels too high, which narrows the gap of a compound of divalent Eu or closes it, and its volume can be 5% too small. It also binds trivalent Eu too weakly, by about 0.6 eV for each Eu atom beyond its usual error, in our test against measurement. r²SCAN puts the magnetic metals Cr, Fe and Co too low in energy beside many of their compounds, so one that has been made can seem unstable, most of all where that element is among its competing phases.", "r²SCAN can give a metal moments that are too large, or that the real one lacks, and can choose the wrong order."], "caution": "The crystal's structure or ground state is in some doubt; see the notes after the results.", "structure": {"cell": {"a": 3.052, "b": 6.575, "c": 8.344}, "sites": [["Eu", "2a", 0, 0, 0], ["Cr", "4j", 0.5, 0, 0.3439], ["B", "4h", 0, 0.1369, 0.5], ["B", "8l", 0, 0.2354, 0.3022]], "relaxed_in": "r²SCAN", "starting_structure": "a calculated one from the Open Quantum Materials Database"}, "values": {"plasma_frequency_eV": 2.92, "rms_fermi_velocity_1e5_m_per_s": 2.84, "resistivity_times_mean_free_path_1e-16_ohm_m2": 17.8, "lowest_plasma_frequency_eV": 2.65, "highest_plasma_frequency_eV": 3.07, "resistivity_times_mean_free_path_along_best_axis_1e-16_ohm_m2": 15.1, "resistivity_times_mean_free_path_along_worst_axis_1e-16_ohm_m2": 23.5}, "ground_state": {"method": "r²SCAN", "program": "dft", "energy_above_hull_meV_per_atom": 2, "magnetic_order": "antiferromagnetic", "kind_of_order_is_decided_in_this_method": false}, "notes_on_the_results": {"notes": ["The plasma frequency is 3.07 eV along b, 3.01 along a and 2.65 along c, with a root mean square of 2.92. On their own k-mesh, these sums have 0.38 states per eV and atom at the Fermi level.", "The resistivity times λ is 15.1 × 10⁻¹⁶ Ω m² along b, 16.8 along a and 23.5 along c, with a harmonic mean of 17.8.", "The remaining notes are on the crystal's structure and ground state.", "The magnetic order is undecided, since the lowest states are too close to rank with confidence."]}, "run_times": {"this_property": ["r²SCAN single point with band energies, 5 runs (18 atoms, 540 k-points, spin-polarised): from 31 s (bands at 224 k-points) to 51 s (bands at 550 k-points) on 16 vCPUs (Intel Xeon), summing to 3.7 min.", "BoltzTraP2, band interpolation and Boltzmann transport, 3 runs (18 atoms): from 5 s (18 bands, 90 irreducible k-points) to 9 s (20 bands, 550 irreducible k-points) on 4 vCPUs (AMD EPYC), summing to 19 s.", "Together these used 60 vCPU-minutes."]}}